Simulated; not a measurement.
{"material": "amorphous Ge₄₈As₂₀S₂₀Se₁₂", "family": "selector and phase-change alloys", "design": {"base": "Ge", "second": "S", "second_percent": 20, "third": "Se", "third_percent": 12, "fourth": "As", "fourth_percent": 20}, "nominal_atomic_percent": {"As": 20.0, "Ge": 48.0, "S": 20.0, "Se": 12.0}, "method": "One cell of this glass, which learned potentials quenched from the melt and DFT then relaxed. One cell's values scatter about the glass's. The melts were cooled under a load, which was chosen to bring six trial glasses near their measured densities. So fast a quench leaves more disorder than a real glass has, and the composition may really crystallise or unmix. VASP then calculated the cells in r²SCAN+rVV10 at one k-point, without spin. A cell counts as relaxed if no force is over 0.15 eV/Å. A learned potential proposes how the ions follow a strain or a field, and directions in which it slides are pinned. That can leave one cell's modulus a fifth too high. The moduli are Voigt's averages, an upper bound. Neighbours are counted within 0.4 Å of the sum of their covalent radii but not across four-membered rings, and their means are over the atoms. The mean bond length averages each kind of bond's median. The formation energy is from the elements' crystals and molecules, whose runs had their own cutoff and k-meshes, with no correction. The electrons' responses are plain r²SCAN's. The spectrum is of independent electrons on a finer mesh, with the empty bands raised by HSE06's shift. Tauc's line is fitted where α is 100,000 to 400,000 per cm. The index is at 1550 nm, from that spectrum alone. The index leaves out the defects' absorption, below the Tauc gap or under 0.25 eV in r²SCAN. A nearly gapless cell's index can be a fifth from the others'.", "check_against_measurements": {"summary": "Against measurements on chalcogenide films and glasses, this method's mean error, and its root-mean-square error in a change, were: density 3% low and 4% (32 cases, and 1 with no value); Young's modulus 14% low and 20% (32 cases); index 7% high and 11% (18 cases); dielectric constant κ 4% high and 24% (8 cases, and 2 with no value); Tauc gap 22% low and 29% (27 cases). Over amorphous materials of all sorts, they were 1% high and 2% for 50 bond lengths, and 1% high and 13% for 53 coordination numbers. Between like materials the Tauc gap did no better than predicting no change. There were too few cases to judge dielectric constant κ. No formation energy or thermal conductivity was compared.", "properties": {"density": {"bar": "met", "least_change_taken_as_resolved": "10%"}, "Young's modulus": {"bar": "missed, with an error in a change of 20%, against a bar of 13% and 44% for predicting no change", "least_change_taken_as_resolved": "22%"}, "refractive index": {"bar": "missed, with an error in a change of 11%, against a bar of 3.5% and 22% for predicting no change", "least_change_taken_as_resolved": "13%"}, "mean bond length": {"bar": "missed, with an error in a change of 2.7% among films, against a bar of 2% and 22% for predicting no change", "least_change_taken_as_resolved": "4%"}, "mean coordination number": {"bar": "missed, with an error in a change of 13% (15% among films), against a bar of 10% and 69% for predicting no change", "least_change_taken_as_resolved": "17%"}}, "failed": {"Tauc gap, between like materials": "an error in a change of 29%, against a bar of 9% and 24% for predicting no change"}}, "atoms_in_the_cell": {"As": 20, "Ge": 48, "S": 20, "Se": 12}, "density_g_per_cm3": 4.519, "youngs_modulus_gpa": 47.188, "mean_coordination": 3.1, "mean_bond_length_angstrom": 2.43, "formation_energy_ev_per_atom": -0.048, "bulk_modulus_gpa": 33.245, "shear_modulus_gpa": 18.674, "failures": [], "structure_from_the_learned_potential": {"cubic_cell_side_angstrom": 13.411, "positions_angstrom": {"As": [[12.015, 4.997, 10.812], [11.472, 2.468, 7.726], [5.409, 9.426, 7.714], [4.955, 4.306, 11.847], [5.885, 5.886, 6.828], [7.341, 2.829, 8.695], [3.252, 7.871, 12.043], [11.743, 7.428, 11.409], [8.276, 5.784, 9.889], [9.326, 8.042, 6.813], [1.632, 0.838, 9.058], [12.004, 12.116, 3.393], [5.374, 12.875, 8.488], [13.332, 12.879, 5.333], [2.729, 3.347, 3.052], [4.501, 5.043, 2.679], [4.225, 10.148, 11.482], [10.172, 9.627, 5.139], [12.974, 12.874, 9.192], [2.747, 0.589, 11.25]], "Ge": [[10.217, 7.85, 3.381], [9.43, 0.583, 12.358], [8.085, 4.928, 7.553], [13.136, 6.801, 0.719], [5.835, 3.997, 0.852], [3.886, 1.279, 3.868], [5.231, 10.361, 0.314], [0.068, 11.338, 7.37], [6.338, 2.364, 11.04], [6.455, 1.199, 7.176], [12.841, 0.573, 1.955], [8.368, 2.776, 12.446], [0.059, 10.428, 2.446], [2.413, 4.357, 5.301], [5.81, 0.524, 2.395], [7.2, 7.315, 12.731], [13.213, 6.568, 5.146], [2.531, 12.971, 5.035], [5.959, 4.563, 4.652], [9.65, 2.163, 9.204], [6.899, 11.976, 1.152], [6.9, 8.06, 6.409], [2.515, 3.593, 11.17], [9.771, 4.007, 10.87], [12.765, 2.907, 2.922], [11.357, 1.05, 5.786], [4.668, 7.315, 8.76], [2.32, 7.763, 9.778], [13.331, 8.726, 9.865], [13.281, 4.349, 8.313], [12.821, 3.695, 12.75], [2.789, 7.646, 3.236], [5.987, 6.319, 10.826], [10.502, 4.535, 6.407], [3.097, 13.0, 7.502], [6.736, 10.609, 9.466], [7.837, 6.88, 2.729], [5.183, 0.071, 10.933], [7.856, 0.199, 5.438], [8.022, 10.305, 4.175], [1.731, 11.511, 0.872], [11.768, 0.215, 13.13], [9.53, 7.879, 10.379], [0.12, 11.087, 10.805], [8.331, 3.981, 1.189], [2.274, 11.641, 11.848], [5.086, 2.431, 5.631], [3.144, 10.472, 4.921]], "S": [[8.083, 5.079, 4.341], [11.496, 3.746, 1.099], [1.099, 9.429, 4.206], [6.625, 11.748, 5.153], [8.877, 6.085, 0.208], [6.556, 8.547, 4.226], [3.454, 3.23, 6.948], [12.12, 11.435, 12.541], [8.614, 10.9, 2.135], [5.297, 1.783, 0.57], [9.832, 12.836, 6.131], [12.72, 1.685, 11.666], [10.77, 2.257, 4.037], [8.353, 9.052, 11.911], [1.606, 0.252, 1.508], [7.902, 12.381, 12.639], [11.167, 5.968, 4.086], [1.527, 4.302, 13.159], [11.711, 5.999, 7.822], [0.233, 4.197, 5.768]], "Se": [[0.923, 6.103, 2.808], [9.211, 9.588, 8.665], [3.73, 10.994, 2.059], [9.503, 13.369, 10.037], [11.759, 8.851, 1.623], [2.071, 5.403, 9.423], [2.965, 6.684, 5.591], [2.384, 10.658, 7.537], [12.583, 9.14, 7.57], [7.813, 1.447, 3.388], [5.795, 8.146, 1.045], [1.307, 8.584, 13.278]]}}, "structure_relaxed_by_dft": {"cubic_cell_side_angstrom": 13.417, "positions_angstrom": {"As": [[11.912, 5.142, 10.975], [11.665, 2.368, 7.788], [5.342, 9.273, 7.755], [4.9, 4.31, 11.809], [6.023, 5.78, 6.7], [7.407, 2.847, 8.619], [3.288, 7.817, 11.905], [11.603, 7.561, 11.507], [8.188, 5.856, 9.859], [9.298, 8.091, 6.829], [1.653, 0.875, 9.066], [12.011, 12.118, 3.363], [5.395, 12.912, 8.438], [13.385, 12.919, 5.259], [2.756, 3.392, 3.057], [4.533, 5.051, 2.666], [4.222, 10.121, 11.491], [10.156, 9.646, 5.138], [12.994, 12.944, 9.191], [2.734, 0.573, 11.251]], "Ge": [[10.335, 7.821, 3.42], [9.341, 0.594, 12.304], [8.222, 4.962, 7.529], [13.326, 6.785, 0.737], [5.797, 3.964, 0.801], [3.893, 1.304, 3.83], [5.218, 10.258, 0.346], [0.091, 11.407, 7.34], [6.287, 2.414, 10.915], [6.536, 1.205, 7.11], [12.778, 0.624, 1.926], [8.304, 2.813, 12.368], [0.089, 10.444, 2.433], [2.469, 4.38, 5.343], [5.767, 0.478, 2.343], [7.19, 7.212, 12.817], [13.218, 6.543, 5.506], [2.556, 13.001, 5.008], [6.109, 4.527, 4.535], [9.719, 2.191, 9.148], [6.871, 11.942, 1.101], [6.876, 8.04, 6.38], [2.505, 3.542, 11.201], [9.708, 4.068, 10.797], [12.771, 2.96, 2.957], [11.397, 1.059, 5.787], [4.502, 7.076, 8.607], [2.183, 7.848, 9.651], [13.236, 8.779, 9.88], [13.161, 4.44, 8.727], [12.771, 3.709, 12.81], [2.82, 7.568, 3.177], [5.814, 6.438, 10.891], [10.628, 4.443, 6.443], [3.101, 13.056, 7.48], [6.558, 10.494, 9.517], [8.005, 6.868, 2.703], [5.207, 0.108, 10.865], [7.925, 0.171, 5.383], [7.996, 10.299, 4.168], [1.714, 11.557, 0.84], [11.662, 0.228, 13.129], [9.41, 7.953, 10.399], [0.076, 11.125, 10.792], [8.26, 3.833, 1.215], [2.263, 11.61, 11.814], [5.189, 2.435, 5.542], [3.163, 10.466, 4.847]], "S": [[8.256, 4.915, 4.063], [11.451, 3.815, 1.151], [1.119, 9.437, 4.184], [6.651, 11.743, 5.229], [8.899, 6.043, 0.403], [6.479, 8.607, 4.241], [3.599, 3.238, 6.93], [12.06, 11.452, 12.53], [8.611, 10.938, 2.133], [5.27, 1.744, 0.525], [9.879, 12.813, 6.117], [12.565, 1.763, 11.643], [10.76, 2.329, 4.096], [8.292, 9.019, 12.045], [1.538, 0.326, 1.403], [7.84, 12.361, 12.568], [11.23, 5.984, 4.305], [1.497, 4.203, 13.229], [11.805, 6.081, 7.78], [0.337, 4.188, 5.935]], "Se": [[0.913, 6.054, 2.886], [9.12, 9.671, 8.684], [3.732, 11.079, 2.062], [9.505, 13.383, 9.978], [11.842, 8.827, 1.632], [1.987, 5.413, 9.444], [3.083, 6.699, 5.58], [2.386, 10.702, 7.535], [12.543, 9.238, 7.568], [7.849, 1.358, 3.28], [5.771, 8.068, 1.13], [1.707, 8.488, 0.212]]}}, "run_times": ["melt and quench on a learned NEP in LAMMPS, and an anneal on PET-MAD-S 1.6, 6 runs (100 atoms): 921 to 1,142 s each on 4 vCPUs (AMD EPYC, Intel Xeon).", "r²SCAN+rVV10 relaxation in VASP, 6 runs (100 atoms): 892 to 1,723 s each on 16 vCPUs (AMD EPYC).", "r²SCAN response to a field in VASP, 3 runs (100 atoms): 1,568 to 5,791 s each on 16 vCPUs (AMD EPYC, Intel Xeon).", "r²SCAN+rVV10 force constants in VASP, 3 runs (100 atoms): 419 to 710 s each on 16 vCPUs (AMD EPYC, Intel Xeon).", "r²SCAN+rVV10 elastic constants in VASP, 6 runs (100 atoms): 644 to 1,249 s each on 16 vCPUs (AMD EPYC, Intel Xeon).", "HSE06 levels in VASP, 4 runs (100 atoms): 186 to 247 s each on 16 vCPUs (AMD EPYC).", "r²SCAN optical spectrum in VASP, 4 runs (100 atoms): 369 to 727 s each on 16 vCPUs (AMD EPYC).", "r²SCAN response to a field in VASP, with no result: 141 s on 16 vCPUs (AMD EPYC)."]}